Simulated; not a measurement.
{"formula": "Ag2GaAlS4", "space_group": "I-4", "property": "point defect", "of": {"defect": "Si on Ga's site"}, "method": {"name": "r²SCAN supercell at one k-point, searched from several starting structures in PBEsol, corrected for its size, and set against HSE06's band edges", "program": "VASP 6.6.1, with our DFT code for the band edges and the permittivity, and pydefect 0.10.1 for the correction", "known_error": "Twenty donors' levels were 0.15 eV from measured ones on average, but the seven deeper than 0.1 eV were 0.4 off and the worst 1.4; formation energies were 0.5 eV off for Schottky and Frenkel pairs, nearly all in halides, and a like calculation of neutral oxygen vacancies was 0.8 eV off."}, "notes": ["Charges from +1 to −1 were calculated, in a supercell of 48 atoms whose images lie 10.5 Å apart. There, at one mean-value k-point, away from Γ, VASP relaxed nine defect structures with PBEsol, and then, with r²SCAN, the best at each charge that the defect held. A relaxation stops, often at its first step in the second functional, once it is predicted to gain under 4 meV more in the first or 8 meV in the second, and that gain is counted. One that runs out of steps may have up to 50 meV left. The size correction (after Kumagai and Oba) uses a static permittivity of 8.2 to 8.3 by axis.", "The remaining notes are on the crystal's structure and ground state.", "r²SCAN puts Cu's and Ag's filled d levels too high, so such a compound's gap is typically 0.6 to 1.1 eV too narrow, and can close."], "caution": "Some of these results are doubtful; see the notes after them.", "values": {"host_band_gap_eV": 2.71, "stable_charges": [1, -1], "further_charges_may_be_stable": true, "transition_levels": [{"charges": "+1/-1", "above_valence_band_eV": 2.62, "below_conduction_band_eV": 0.09}], "formation_energy_with_fermi_level_at_valence_band_top_eV": {"+1": -0.86, "-1": 4.38}, "formation_energy_with_fermi_level_in_mid_gap_eV": 0.49, "growth_for_these_energies": {"favours_the_defect": "most", "chemical_potentials_from_elements_at_0_K_eV": {"Si": -1.17, "Ga": -1.43}, "in_equilibrium_with": ["elemental Ag", "solid AgAlS₂ from the Materials Project", "solid SiS₂ from the Materials Project"]}}, "structure": {"cell": {"a": 5.745, "c": 10.36}, "sites": [["Ag", "2a", 0, 0, 0], ["Ag", "2c", 0, 0.5, 0.25], ["Ga", "2b", 0, 0, 0.5], ["Al", "2d", 0, 0.5, 0.75], ["S", "8g", 0.2078, 0.2514, 0.6262]], "relaxed_in": "r²SCAN", "starting_structure": "a calculated one from the Open Quantum Materials Database"}, "ground_state": {"method": "r²SCAN", "program": "our DFT code", "energy_above_hull_meV_per_atom": 1, "magnetic_order": "none"}, "notes_on_the_results": {"notes": ["Aligned by the mean electrostatic potential, HSE06's valence-band top lies 0.52 eV below r²SCAN's, and its conduction-band bottom 0.17 eV above r²SCAN's, whose gap is 2.02 eV with the supercell's settings. Unless it is said below, a deep level stays put while those edges move, so its depth changes by that edge's shift.", "The level (+1/−1) takes more than one electron at once, but there the charge 0 lies 0.04 eV higher by a hydrogen-like estimate, so near that a negative U isn't shown.", "At a charge of +1, it has 4 S at 2.15 Å, where Ga had 4 S at 2.28 Å. At a charge of −1, it has 3 S at 2.28 Å and 1 Ag at 2.63 Å, where Ga had 4 S at 2.28 Å (of which 1 S is now 3.65 Å away), and lies 1.5 Å off the site.", "These energies put the crystal 1 meV per atom above its competing phases of other formulas, which is within the functional's error, so it is taken as level with them, which narrows the chemical potentials' range or fixes them.", "With the Fermi level less than 0.86 eV above the valence-band top its energy is below zero, so it would form until it had pushed the Fermi level back.", "The level (+1/−1) lies so near the conduction-band bottom that the charge −1 may not be stable. Only the nearest neighbours are listed, so longer bonds may be left out. HSE06 often makes so wide a gap too narrow, by a few tenths of an eV or, in the widest, by over 2 eV, so levels may lie further from one edge or both than is given, and one just inside the true gap may be missed. The edges' error also passes into the formation energies of charged states, and of those with a shallow or localised carrier."]}, "run_times": {"this_property": ["Our DFT code, r²SCAN single point (8 atoms, 4×4×4 k-mesh): 5 s on 4 vCPUs (Intel Xeon 6975P-C).", "Our DFT code, HSE06 single point with band energies (8 atoms, 4×4×4 k-mesh, bands at 2 k-points): 46 s on 16 vCPUs (AMD EPYC).", "Our DFT code, r²SCAN single point with band energies (8 atoms, 5×5×5 k-mesh, bands at 4 k-points): 10 s on 4 vCPUs (AMD EPYC).", "Our DFT code, r²SCAN DFPT Γ-point phonons, permittivity and Born charges with their ground state (8 atoms, 5×5×5 k-mesh, further k-points of its own for the field's response): 37 s on 16 vCPUs (AMD EPYC).", "pydefect, finite-size charge corrections, 11 runs: 2 s each on 4 vCPUs, summing to 22 s.", "Its runs, timed or not, include those on the perfect crystal, and any on an element, but not those behind its hull of competing phases."]}}